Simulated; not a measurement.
{"formula": "In5Pb3", "space_group": "P4/mmm", "property": "optical response and colour of a metal", "method": {"name": "r²SCAN", "program": "dft", "known_error": "In our tests on 21 metals, its reflectance near 633 nm missed the measured one by 4 percentage points in the median, but by 19 to 28 in copper, TiN and AuAl₂, and in an earlier test by 38 in VN."}, "notes": ["The spectrum is that of independent particles, without local fields or spin–orbit coupling. The free electrons' damping isn't calculated, but taken as 0.1 eV. The transitions between bands are smeared by 0.1 eV, and their lifetimes, which would smooth peaks and dips, are left out.", "A reflectance is a flat surface's at normal incidence, and the colour is that of its mirror reflection in daylight. They and ε are means over polarisations. The film is free-standing and has that mean ε, and the sunlight is AM1.5G. The sphere is far smaller than the wavelength, and a value for a range is a mean over photon energy.", "The lowest plasmon is taken as the first energy at which ε₁ rises through zero with an ε₂ under 2, or under 5 if that zero is sharp. The strongest peak of energy loss can lie far higher. Over 8 eV ε₁ often grazes zero, so the plasmon can be many eV wide, and another zero could have counted. Its energy hasn't been tested against measurement."], "values": {"unscreened_plasma_energy_of_free_electrons_eV": 8.31, "least_unscreened_plasma_energy_over_polarisations_eV": 7.84, "polarisation_of_plasmon_and_onset": "none, as they are those of the mean ε", "lowest_plasmon_eV": 11.54, "interband_onset_eV": null, "reflectance_percent": {"450 nm": 83, "550 nm": 84, "633 nm": 84, "650 nm": 83}, "permittivity_at_633_nm": {"ε1": -33, "ε2": 22}, "interband_ε2": {"0.5 eV": 117, "0.75 eV": 80, "1 eV": 52, "1.25 eV": 33, "1.5 eV": 27, "2 eV": 20, "3 eV": 8.1, "5 eV": 1.3}, "plasmonic_quality_−ε1/ε2_at_633_nm": 1.5, "colour_CIELAB": {"L*": 93, "a*": 0, "b*": 1, "C*": 1}, "sunlight_absorbed_by_an_opaque_piece_percent": 14, "daylight_through_a_10_nm_film_percent": 14, "width_of_hyperbolic_range_eV": 0.0, "absorption_of_a_small_sphere_in_water_um2_per_um3": {"400 to 700 nm": 6.1, "700 to 1350 nm": 1.4}, "mean_interband_ε2_from_800_to_2500_nm": 55}, "structure": {"cell": {"a": 3.482, "c": 18.577}, "sites": [["In", "1a", 0, 0, 0], ["In", "2g", 0, 0, 0.2341], ["In", "2h", 0.5, 0.5, 0.117], ["Pb", "1b", 0, 0, 0.5], ["Pb", "2h", 0.5, 0.5, 0.3624]], "relaxed_in": "r²SCAN", "starting_structure": "a calculated one from the Alexandria database"}, "ground_state": {"method": "r²SCAN", "program": "dft", "energy_above_hull_meV_per_atom": 20, "magnetic_order": "none"}, "notes_on_the_results": {"notes": ["The free electrons' plasma energy is 8.31 eV (8.5 across c and 7.8 along c). With the transitions between bands, the lowest plasmon lies at 11.54 eV, where the mean ε₁ rises through zero and ε₂, with the free electrons' part, is 0.26.", "The mean ε₂ of the transitions between bands is already over 1 at 0.3 eV, the lowest energy that is looked at, so no onset is given. A clear window, in which it stays under 1 just above the plasmon, is looked for only where the plasmon lies under 5 eV.", "At 633 nm, depending on the polarisation, it reflects 83% across c and 85% along c, a contrast of 2 points.", "The absorption of a small sphere of it in water has no strong, clear peak between 0.5 and 5 eV, but rises to 84 μm² per μm³ by 5 eV. The sphere's plasmon needs ε₁ near −3.5 and a small ε₂."]}, "run_times": {"this_property": ["r²SCAN single point with independent-particle optics (8 atoms, 324 k-points, 162-point k-mesh for the optics, 120 bands, k·p interpolation between the k-points): 2.1 min on 4 vCPUs (Intel Xeon)."]}}